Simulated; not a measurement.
{"formula": "Cs2Ag2SeS", "space_group": "P2_1/m", "property": "refractive index and optical absorption", "method": {"name": "r²SCAN+rVV10 by independent particles, moved to HSE06's gap, without excitons, local fields, phonons or spin–orbit coupling", "program": "dft", "known_error": "In our tests on 54 crystals with direct gaps over 1.2 eV, it missed the refractive index measured below the gap by 3% on average, while Abbe numbers were about a quarter too high, and absorption near the edge was often only half the measured."}, "notes": ["The onsets share the error of HSE06's gap. In our tests on 80 compounds of Cu or Ag, HSE06 missed the measured gap by 0.35 eV on average, and was usually too narrow.", "The remaining notes are on the crystal's structure and ground state.", "r²SCAN+rVV10 puts Cu's and Ag's filled d levels too high, so such a compound's gap is typically 0.6 to 1.1 eV too narrow, and can close."], "structure": {"cell": {"a": 6.712, "b": 5.957, "c": 12.027, "beta": 89.38}, "sites": [["Cs", "2e", 0.0065, 0.25, 0.6637], ["Cs", "2e", 0.4622, 0.25, 0.1528], ["Ag", "2a", 0, 0, 0], ["Ag", "2d", 0.5, 0, 0.5], ["Se", "2e", 0.7402, 0.25, 0.404], ["S", "2e", 0.7694, 0.25, 0.9203]], "relaxed_in": "r²SCAN+rVV10", "starting_structure": "a calculated one from the Open Quantum Materials Database"}, "values": {"refractive_index_at_long_wavelengths": 1.95, "electronic_permittivity": 3.81, "refractive_index_at_589_nm": 2.05, "refractive_index_at_589_nm_by_polarisation": {"at 15° from c": 1.94, "at 15° from a": 2.03, "along b": 2.18}, "birefringence_at_long_wavelengths": 0.181, "birefringence_at_589_nm": 0.244, "abbe_number": 12, "onset_of_direct_absorption_at_1_per_μm_eV": 3.25, "onset_above_band_gap_eV": 0.29, "onset_of_direct_absorption_at_10_per_μm_eV": 3.67, "direct_absorption_at_589_nm_per_μm": 0, "efficiency_of_an_ideal_solar_cell_0.5_μm_thick_by_direct_absorption_percent": 2.6}, "ground_state": {"method": "r²SCAN+rVV10", "program": "dft", "energy_above_hull_meV_per_atom": 28, "magnetic_order": "none"}, "notes_on_the_results": {"notes": ["Every transition is moved up by 0.72 eV, which makes the least direct gap 2.96 eV, as in HSE06. That is also its band gap.", "The transition across r²SCAN+rVV10's least direct gap, at Γ, is forbidden or nearly so: its Kane energy 2|p|²/m is under 0.01 eV. The first transition at that point whose mean Kane energy is 1 eV or more lies 0.34 eV higher.", "Some polarisation reaches 1 per μm at 3.14 eV, and at 3.54 eV all of them do, a spread of 0.39 eV. The first polarisation lies along b and the last at 8° from a, 90° apart.", "Up to 10 eV, the mean ε₂, smoothed by 0.1 eV, has a peak of 5.8 at 5.2 eV.", "Sunlight (AM1.5G) offers 2.1 mA/cm² above the band gap of 2.96 eV, of which a film 500 nm thick on a mirror, with no reflection at its front, absorbs 1.1. With only the radiative loss of a perfect absorber with that gap, a film's efficiency would be 2.6%."]}, "run_times": {"this_property": ["HSE06 single point with band energies (12 atoms, 24 k-points, bands at 3 k-points): 19 s on 32 vCPUs (Intel Xeon).", "r²SCAN+rVV10 single point with independent-particle optics (12 atoms, 40 k-points, 20-point k-mesh for the optics, 159 bands, k·p interpolation between the k-points): 98 s on 4 vCPUs (Intel Xeon).", "r²SCAN+rVV10 single point with independent-particle optics (12 atoms, 40 k-points, 1 k-point for the optics, 27 empty bands): 51 s on 4 vCPUs (Intel Xeon).", "Together these used 20 vCPU-minutes."]}}